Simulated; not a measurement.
{"formula": "YScO2(O2)", "space_group": "Cm", "property": "point defect", "of": {"defect": "Sc vacancy"}, "method": {"name": "r²SCAN supercell at one k-point, searched from several starting structures in PBEsol, corrected for its size, and set against HSE06's band edges", "program": "VASP 6.6.1, with our DFT code for the band edges and the permittivity, and pydefect 0.10.1 for the correction", "known_error": "This sort of defect wasn't checked systematically, but donors' levels deeper than 0.1 eV were 0.4 eV from measured ones on average, and anion vacancies' 0.6 eV, and localised holes were up to 0.8 eV too deep; formation energies were 0.5 eV off for Schottky and Frenkel pairs, nearly all in halides, and a like calculation of neutral oxygen vacancies was 0.8 eV off."}, "notes": ["Charges from +3 to −3 were calculated, in a supercell of 78 atoms whose images lie 9.8 Å apart. There, at one mean-value k-point, away from Γ, VASP relaxed 23 defect structures with PBEsol, and then, with r²SCAN, the best at each charge that the defect held. A relaxation stops, often at its first step in the second functional, once it is predicted to gain under 4 meV more in the first or 8 meV in the second, and that gain is counted. One that runs out of steps may have up to 50 meV left. The size correction (after Kumagai and Oba) uses a static permittivity of 11.9 to 13.9 by axis.", "The remaining notes are on the crystal's structure and ground state.", "The gap in r²SCAN is typically 20 to 30% too narrow, by our tests."], "caution": "Some of these results are doubtful; see the notes after them.", "structure": {"cell": {"a": 6.687, "b": 3.558, "c": 5.945, "beta": 96.06}, "sites": [["Y", "2a", 0, 0, 0], ["Sc", "2a", 0.3608, 0, 0.4551], ["O", "2a", 0.038, 0, 0.3874], ["O", "2a", 0.3278, 0, 0.0969], ["O", "2a", 0.5855, 0, 0.7637], ["O", "2a", 0.7762, 0, 0.6639]], "relaxed_in": "r²SCAN", "starting_structure": "a calculated one from the Alexandria database"}, "values": {"host_band_gap_eV": 5.45, "stable_charges": [-1, -2, -3], "further_charges_may_be_stable": true, "transition_levels": [{"charges": "-1/-2", "above_valence_band_eV": null, "below_conduction_band_eV": null}, {"charges": "-2/-3", "above_valence_band_eV": 2.21, "below_conduction_band_eV": 3.24, "kind": "hole localised at the defect"}], "formation_energy_with_fermi_level_at_valence_band_top_eV": {"-1": null, "-2": 5.88, "-3": 8.1}, "formation_energy_with_fermi_level_in_mid_gap_eV": -0.08, "growth_for_these_energies": {"chemical_potentials_from_elements_at_0_K_eV": {"Sc": -9.64}, "in_equilibrium_with": ["the phases into which the crystal would decompose, in its place", "solid Sc₂O₃ from the Materials Project"]}, "unpaired_electrons": {"-2": 1, "-3": 0}, "capture_of_a_carrier": {"charge_before": -2, "captures": "electron", "zero_phonon_line_eV": 3.24, "relaxation_energy_eV": 1.2, "mean_phonon_energy_meV": 91, "huang_rhys_factor": 13.2, "classical_barrier_to_nonradiative_capture_eV": 0.86, "emission_peak_if_radiative_eV": 2.04, "emission_width_at_300_K_eV": 0.8}}, "ground_state": {"method": "r²SCAN", "program": "our DFT code", "energy_above_hull_meV_per_atom": 76, "magnetic_order": "none"}, "notes_on_the_results": {"notes": ["Aligned by the mean electrostatic potential, HSE06's valence-band top lies 0.82 eV below r²SCAN's, and its conduction-band bottom 0.52 eV above r²SCAN's, whose gap is 4.11 eV with the supercell's settings. Unless it is said below, a deep level stays put while those edges move, so its depth changes by that edge's shift.", "The level (−1/−2) isn't given: a further hole may well be held like the one before it, but this method can't show how deeply. At the level (−2/−3) the hole is localised on a bonded pair of O that were 1.46 Å apart. Its energy is taken from the orbital that it empties, in the distorted cell with that orbital filled, since r²SCAN would spread it out, and moves with the valence-band top from r²SCAN to HSE06. It isn't known whether the defect can turn positive.", "At a charge of −3, its 7 nearest O (at first 2.12 to 2.27 Å away) move by 0.2 to 0.4 Å outwards. At a charge of −2 the defect has the localised hole. It is shared by two O that were already bonded, and hold 48% and 33% of its orbital. Their bond shortens from 1.46 to 1.35 Å. The first O's bond to Sc, of 2.15 Å, lengthens by 0.17 Å, and its 2 bonds to Y, of 2.28 to 3.19 Å, lengthen by between 0.01 and 0.09 Å.", "By these energies the crystal can't form from O₂ at 1000 K and 1 bar (−1.10 eV for O), so, of the growths that its competing phases allow, the one that needs the least of that gas is taken, whether or not it is the best. These energies put the crystal 71 meV per atom above its competing phases of other formulas, so it is taken as level with them, which narrows the chemical potentials' range or fixes them.", "At a charge of −2 the defect can capture an electron from the conduction-band bottom, which frees 3.24 eV. The atoms then move, by 2.1 amu^½ Å in mass-weighted distance, and give 1.20 eV to phonons, so the emission peaks at 2.04 eV. Of that relaxation, 0.35 eV is the correction for the cell's size, mostly for the ions' polarisation beyond it. The motion and its forces are only those within the cell. By the forces that set off that motion, the phonons' mean energy is 91 meV, and so the Huang–Rhys factor is 13. That makes the band 0.78 eV wide at half its height in the cold, and 0.80 eV at 300 K. The two states' parabolas cross 0.86 eV up, which is the classical barrier to capture without light. Any error in HSE06's gap passes into these energies. Stiff modes rule the phonons' mean energy, so the Huang–Rhys factor is a lower bound. The electron is taken from its band's edge, though by this method it first traps itself in this crystal, by 2.49 eV, which would lower the zero-phonon line by as much. In our tests in GaN, this method's emission peaks were 0.15 to 0.9 eV too low.", "These further numbers aren't settled. States at a charge of +2, 0 and −1 aren't counted, since this method can't put a further, loosely held hole on the same footing as the trapped first one. If they are counted, then by r²SCAN's own states, at +3, +2, +1, 0, −1, −2 and −3, without the trapped one, (+2/0) lies 0.59 eV above the valence-band top, (0/−1) lies 1.16 eV above the valence-band top and (−1/−2) lies 1.58 eV above the valence-band top.", "Two or more of the vacancy's holes can bond the anions around it in many ways, and the search began from few of those. In our tests on cations' vacancies a wider one lowered some states by over 1 eV, and changed the stable charges of 25 of 38, mostly by adding a positive one low in the gap. So at the charges that hold that many holes the energy may be too high, and a stable charge or a level may be missing or wrong. By this method a hole also traps itself in the perfect crystal, by 0.68 eV, so no more than the rest of its depth binds it to the defect. Whether a charge more positive than −1 is stable isn't known, since that turns on an energy that this method can't give.", "These numbers aren't settled, and are only for information. With the Fermi level at the valence-band top, the formation energy came out at 5.48 eV or less at a charge of 0 and 5.63 eV or less at −1. A bound isn't a run's energy, but that of the next charge with a weakly bound carrier added.", "With the Fermi level less than 2.75 eV below the conduction-band bottom its energy is below zero, so it would form until it had pushed the Fermi level back. No growth is in equilibrium with so unstable a crystal. Its own atoms' chemical potentials are on average 0.07 eV higher than those that are used, and one element's may be many times that, which would shift the formation energies, but not the levels.", "The size correction reaches 2.0 eV, so the energy at a charge of −3 is less sure. HSE06 often makes so wide a gap too narrow, by a few tenths of an eV or, in the widest, by over 2 eV, so levels may lie further from one edge or both than is given, and one just inside the true gap may be missed. The edges' error also passes into the formation energies of charged states, and of those with a shallow or localised carrier."]}, "run_times": {"this_property": ["Our DFT code, r²SCAN single point (6 atoms, 128 k-points): 7 s on 4 vCPUs (Intel Xeon 6975P-C).", "Our DFT code, HSE06 single point with band energies (6 atoms, 100 k-points, bands at 5 k-points): 29 s on 16 vCPUs (AMD EPYC).", "Our DFT code, r²SCAN single point with band energies (6 atoms, 288 k-points, bands at 4 k-points): 7 s on 4 vCPUs (AMD EPYC).", "Our DFT code, r²SCAN DFPT Γ-point phonons, permittivity and Born charges with their ground state (6 atoms, 128 k-points, further k-points of its own for the field's response): 10 s on 16 vCPUs (AMD EPYC).", "pydefect, finite-size charge corrections, 37 runs: 1 to 6 s each on 4 vCPUs, summing to 93 s.", "Its runs, timed or not, include those on the perfect crystal, and any on an element, but not those behind its hull of competing phases."]}}